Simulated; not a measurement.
{"formula": "CaPbZnCl6", "space_group": "P-31c", "property": "relaxed structure and formation energy", "method": {"name": "r²SCAN+rVV10", "program": "dft"}, "notes": ["A learned potential took the relaxation's first steps, and DFT finished it. No distortion of lower symmetry was looked for, except any that an order of spins or orbitals brings, so the crystal may be unstable against one.", "The values with spin–orbit coupling rest on a further run, with no atom moved. All the others leave it out. In our tests on four compounds of Pb, formation energies lay 0.12 eV per atom below measured enthalpies on average without the coupling, and 0.03 below with it.", "The hull is built from a list of measured and predicted phases of these elements, in the same method. Most of those were relaxed by a learned potential and then loosely by DFT, which in a few left the potential's cell as it was.", "Without spin–orbit coupling, which lowers free atoms of Tl, Pb, Bi and Po, the cohesive energy is too high.", "The formation energy is relative to fcc Ca, fcc Pb, hcp Zn and Cl₂ molecules.", "Our list of phases has no other structure of this formula, so none was compared.", "Without spin–orbit coupling, the gap in r²SCAN+rVV10 of a halide of Tl or Pb is typically about 10% too narrow.", "With spin–orbit coupling a gap in r²SCAN+rVV10 is usually too narrow, so it needn't be nearer the real one than the gap without."], "structure": {"cell": {"a": 6.698, "c": 12.157}, "sites": [["Ca", "2c", "1/3", "2/3", 0.25], ["Pb", "2b", 0, 0, 0], ["Zn", "2d", "2/3", "1/3", 0.25], ["Cl", "12i", 0.0287, 0.3728, 0.6322]], "relaxed_in": "r²SCAN+rVV10", "before_relaxation": {"source": "a calculated one from the Alexandria database", "space_group": "P-31c", "cell": {"a": 6.779, "c": 12.454}, "sites": [["Ca", "2c", "1/3", "2/3", 0.25], ["Pb", "2b", 0, 0, 0], ["Zn", "2d", "2/3", "1/3", 0.25], ["Cl", "12i", 0.0277, 0.3703, 0.6339]]}}, "values": {"formation_energy_eV_per_atom": -1.849, "energy_above_hull_meV_per_atom": 49, "cohesive_energy_eV_per_atom": 3.5, "band_gap_eV": 4.08, "gap_is_direct": false, "least_direct_gap_eV": 4.21, "density_g_per_cm3": 3.69, "volume_Å3_per_atom": 26.24, "magnetic_order": "none", "formation_energy_with_spin_orbit_eV_per_atom": -1.813, "band_gap_with_spin_orbit_eV": 3.45, "least_direct_gap_with_spin_orbit_eV": 3.45, "dimensions_of_bonding": 3, "is_polar": false, "nearest_neighbours_Å": {"Zn–Cl": 2.46, "Ca–Cl": 2.71, "Pb–Cl": 2.89}, "neighbours": {"Ca": "6 Cl at 2.71 Å [CaCl₆ octahedron, angles 79 to 95°]", "Pb": "6 Cl at 2.89 Å [PbCl₆ octahedron]", "Zn": "6 Cl at 2.46 Å [ZnCl₆ octahedron]", "Cl": "1 Zn at 2.46 Å, 1 Ca at 2.71 Å and 1 Pb at 2.89 Å"}, "shortest_distances_of_other_pairs_Å": {"Ca–Zn": 3.87}, "lowest_mixture_of_other_formulas": [{"formula": "PbCl2", "space_group": "Pnma", "share_of_atoms": 0.333, "formation_energy_eV_per_atom": -1.464, "structure_is_from": "the Materials Project"}, {"formula": "CaCl2", "space_group": "Pbca", "share_of_atoms": 0.333, "formation_energy_eV_per_atom": -2.808, "structure_is_by_analogy": true}, {"formula": "ZnCl2", "space_group": "P4_2/nmc", "share_of_atoms": 0.333, "formation_energy_eV_per_atom": -1.424, "structure_is_from": "the Materials Project"}], "energy_above_that_mixture_meV_per_atom": 49}, "notes_on_the_results": {"notes": ["Through its 6 Cl, Ca shares edges with 3 Zn, and corners with 6 Pb. Through its 6 Cl, Pb shares corners with 6 Ca and 6 Zn. Through its 6 Cl, Zn shares edges with 3 Ca, and corners with 6 Pb.", "The CaCl₂ in the mixture lies 10 meV per atom below a measured form, which is in space group Pnnm (COD 1011280).", "No moments survive from a start with parallel spins.", "The band gap is indirect, from a point near k = (0.33, 0.33, 0.42) to M. The least direct gap lies at a point near k = (0.33, 0.33, 0.46). Here k is in the reciprocal axes of the conventional cell."], "on_the_method": {"known_error": "On compounds with a large volume per atom in our tests, it missed measured formation enthalpies by 0.06 eV per atom and volumes by 1.7% on average. Its competing phases and elements may have used any of our builds. Put on one zero, their energies agreed within 0.13 meV per atom in nine of ten, but about one magnetic run in fifty ended in another state."}}, "run_times": {"relaxation_and_ground_state": ["The learned potential PET-MAD, first guess at the structure, which DFT may not use (18 atoms): 11 s on 4 vCPUs (AMD EPYC).", "r²SCAN+rVV10 single point, 2 runs (18 atoms): 13 s (18 k-points) and 28 s (32 k-points, spin-polarised) on 4 vCPUs (Intel Xeon).", "r²SCAN+rVV10 single point (18 atoms, 108 k-points): 7 s on 16 vCPUs (Intel Xeon).", "r²SCAN+rVV10 relaxation (18 atoms, 32 k-points, 5 steps): 12 s on 16 vCPUs (Intel Xeon).", "r²SCAN+rVV10 single point with band energies, 2 runs (18 atoms, 32 k-points): 9 s (bands at 25 k-points) and 10 s (bands at 16 k-points) on 16 vCPUs (Intel Xeon).", "r²SCAN+rVV10+SOC single point with band energies, 2 runs (18 atoms, 18 k-points): 14 s (bands at 9 k-points) and 14 s (with a search for the band edges over many further k-points) on 16 vCPUs (Intel Xeon).", "Together these used 21 vCPU-minutes."]}}